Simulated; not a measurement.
{"step": "CH3CHO* → CH2CHO* + H*", "face": "Ru(0001)", "about": "Part of a network of reactions for the thermal atomic layer deposition of Ru on itself. The slab was cut from the crystal at rev-vdW-DF2's lattice (a = 2.711, c = 4.276 Å), and is 6.4 Å thick, with its lowest 50% of atoms held. In rev-vdW-DF2's tests of this slab with Cl, CO and an adatom, a finer k-mesh than the energies' moved an energy of adsorption by up to 0.01 eV (0.5%), a wider cell (where the site was the same) by 0.01 eV (0.6%), and more held layers by 0.07 eV (3.3%), where the percentages are of those energies' mean size.", "method": "Plane-wave PAW DFT in our DFT code. rev-vdW-DF2 made the structures and vibrations, from starts that learned potentials proposed, and r²SCAN+rVV10, optB88-vdW and RPBE are single points on those structures. optB88-vdW is close kin to rev-vdW-DF2, so their agreement shows little, and RPBE has no dispersion, so it binds large fragments too weakly. A star marks what is adsorbed. Each fragment is alone in its cell on a clean face, where a film that grows is crowded and rough. Energies are electronic, with no zero-point energy unless they say so. The slab is Ru64, with its lowest 32 atoms held, in a cell of 1.02 nm² by 22.5 Å, with a dipole correction. Its k-mesh is 2×2 shifted for structures and 3×3 shifted for energies, which are extrapolated from a Gaussian smearing of 0.2 eV. Each energy had a search for lower electronic states. rev-vdW-DF2's also tested for a magnet, and the other methods have spin only where it found one. Wavenumbers are with the slab held still, so by the reduced mass the stretch of a bond to one of its atoms is too low, by up to about half where that atom is much the lighter. Reactants and products are each at their lowest found, and apart, from runs that aren't among those timed here. Free molecules and solids were relaxed in rev-vdW-DF2 too, in cells and meshes of their own, and each method has one cutoff for them and the slab. Atoms count as bonded within 1.22 times the sum of their covalent radii plus 0.1 Å, and hollows of different stacking aren't told apart.", "search": "The learned potential PET-MAD began 18 scans and 40 guesses with the bonds half made, and refined the lowest, which it also tried at 24 other places. Another learned potential climbed from 32 copies of the lowest tops. DFT tried 3 of the lowest paths, and a lower one may exist. Moves between sites and conformers are taken to be faster than the step. One calculator jumped between all these structures, which is the likely cause of any warning on its trajectory's energy.", "known_errors": ["Against 15 barriers of small molecules on Ru, Rh, Ir and NiAl, derived from measurements (three are those of functionals that match molecular beams, one of them RPBE), the mean absolute error was 0.41 eV (46% of the mean size) in rev-vdW-DF2, 0.50 (55%) in r²SCAN+rVV10, 0.35 (39%) in optB88-vdW and 0.16 (18%) in RPBE. On average rev-vdW-DF2 put the 7 from the gas 0.56 eV (77%) too low, the 5 splittings on the surface 0.29 eV (31%) too low and the 3 recombinations 0.28 eV (22%) too high. In rev-vdW-DF2, 29 differences between them of over 0.2 eV (0.87 on average) were 58% off, and 86% had the right sign. So rev-vdW-DF2 missed our pass mark (0.2 eV and 25%, with differences under 50% off and 85% right in sign). RPBE met it. Trends between faces are barely tested. No measured case had a halogen, a precursor or a large ligand, or was on Mo or a silicide.", "A random 162 steps were searched again on PET-MAD alone, about three times as hard and from another seed. In rev-vdW-DF2 its top was over 0.1 eV lower (about 14% of a typical barrier) in 24, and that much higher in 11. Only 10 of the lower ones were converged saddles that lead to the products, and those were at most 0.5 eV lower.", "As a test of the program alone, VASP made r²SCAN+rVV10 single points on the same structures for 1099 steps of smaller fragments without spin. Its barriers differed from our DFT code's by a mean 0.004 eV (0.6% of their mean size), and by at most 0.03."], "outcome": "The top is a saddle that was converged on DFT's forces, with a negative curvature along its mode. DFT relaxations from its two sides gave the structures before and after it. Those could stop at 0.05 eV/Å, so either may be a shelf and no true minimum.", "top_above_the_reactants_eV": {"rev-vdW-DF2": 0.24, "r²SCAN+rVV10": 0.16, "optB88-vdW": 0.39, "RPBE": 0.34, "range": "0.23 eV, 81% of their mean size (0.23 eV without RPBE)"}, "top_above_the_free_molecule_eV": {"rev-vdW-DF2": -0.98, "r²SCAN+rVV10": -1.29, "optB88-vdW": -0.83, "RPBE": 0.15, "range": "1.44 eV, 177% of their mean size (0.46 eV without RPBE)", "signs": "differ, but only by RPBE's"}, "reaction_energy_eV": {"rev-vdW-DF2": -0.5, "r²SCAN+rVV10": -0.63, "optB88-vdW": -0.36, "RPBE": -0.28, "range": "0.35 eV, 79% of their mean size (0.27 eV without RPBE)", "signs": "agree"}, "rates": {"about": "By transition-state theory, at kT/h over the highest in free energy of the top and the two sides, with no tunnelling, diffusion or count of equivalent paths. Where two fragments meet, a constant is per site, and is to be multiplied by both coverages. The adsorbate's atoms vibrate harmonically on a rigid slab, with imaginary modes and those under 50 cm⁻¹ raised to that, which understates the entropy of what is loosely bound.", "°C": [200, 300, 400], "forward": {"rev-vdW-DF2_zero_point_change_to_the_top_eV": -0.17, "rev-vdW-DF2_prefactor_over_the_top_at_300_°C_per_s": "5.6e+12", "log10_rate_constant_per_s": {"rev-vdW-DF2": [11.9, 12.1, 12.2], "r²SCAN+rVV10": [12.8, 12.8, 12.9], "optB88-vdW": [10.3, 10.8, 11.1], "RPBE": [10.8, 11.2, 11.5], "range": [2.5, 2.0, 1.8], "range_without_RPBE": [2.5, 2.0, 1.8]}}, "backward": {"rev-vdW-DF2_zero_point_change_to_the_top_eV": -0.03, "rev-vdW-DF2_prefactor_over_the_top_at_300_°C_per_s": "1.6e+13", "log10_rate_constant_per_s": {"rev-vdW-DF2": [5.5, 6.9, 7.9], "r²SCAN+rVV10": [5.1, 6.5, 7.6], "optB88-vdW": [5.5, 6.9, 7.8], "RPBE": [6.8, 8.0, 8.8], "range": [1.7, 1.5, 1.2], "range_without_RPBE": [0.4, 0.4, 0.3]}}, "from_the_gas": {"about": "Of an ideal gas that is trapped at every collision, and then either leaves or takes this step, on 15 sites a nm².", "collisions_per_site_and_s_at_10_Pa": [12000.0, 11000.0, 10000.0], "log10_chance_per_collision": {"rev-vdW-DF2": [0.0, 0.0, 0.0], "r²SCAN+rVV10": [0.0, 0.0, 0.0], "optB88-vdW": [0.0, 0.0, 0.0], "RPBE": [-5.5, -5.4, -5.2], "range": [5.5, 5.4, 5.2], "range_without_RPBE": [0.0, 0.0, 0.0]}}}, "in_rev-vdW-DF2": {"apart": {"CH3CHO*": "C to 1 Ru; O to 2 Ru", "CH2CHO*": "C to 2 Ru; C to 1 Ru; O to 2 Ru", "H*": "H to 3 Ru"}, "along_the_path": {"before": {"eV_against_the_top_on_the_structures_mesh": -0.09, "parting_C1–H4_Å": 1.2, "bonded": "C to 1 Ru; H to 1 Ru (×2); C to 3 Ru; O to 1 Ru"}, "top": {"eV_against_the_top_on_the_structures_mesh": 0.0, "parting_C1–H4_Å": 1.47, "bonded": "C to 1 Ru; H to 1 Ru (×2); C to 3 Ru; O to 1 Ru"}, "after": {"eV_against_the_top_on_the_structures_mesh": -0.49, "parting_C1–H4_Å": 2.36, "bonded": "C to 1 Ru; H to 3 Ru; C to 3 Ru; H to 1 Ru; O to 1 Ru"}}, "at_the_top": {"bonds_to_the_slab_Å": {"C1–Ru(s)": [2.28], "H4–Ru(s)": [1.72], "C5–Ru(s)": [2.28, 2.44, 2.54], "H6–Ru(s)": [1.99], "O7–Ru(s)": [2.04]}, "own_bonds_Å": {"C1–H2": 1.09, "C1–H3": 1.1, "C1–C5": 1.46, "C5–H6": 1.16, "C5–O7": 1.32}, "bader_charge_e": -0.5, "bader_charges_e": {"C1": -0.1, "H2": 0.06, "H3": 0.08, "H4": -0.04, "C5": 0.5, "H6": 0.01, "O7": -1.02}, "work_function_eV": {"clean": 5.3, "with_it": 4.83}, "d_band_centre_of_the_bonded_atoms_when_clean_eV": -1.46, "largest_move_of_a_slab_atom_Å": 0.14, "wavenumbers_cm-1": "837i 104 133 172 311 316 389 498 533 864 937 1038 1073 1093 1148 1290 1391 1698 2279 2997 3083", "structure_Å": "C1 0.00 0.00 2.40; H2 -0.25 -0.99 2.79; H3 0.68 0.58 3.04; H4 1.09 -0.40 1.49; C5 -1.12 0.78 1.88; H6 -2.15 0.26 1.97; O7 -1.13 2.10 2.02; Ru(s) 0.17 0.09 0.13; Ru(s) -2.56 0.10 0.03; Ru(s) -1.20 2.50 0.01"}}, "notes": ["No barrier was sought between the gas and its adsorbed state."], "run_times": ["a search for a fragment's poses with the learned potential PET-MAD (71 atoms): 432 s on 16 vCPUs (AMD EPYC).", "a search for a step's saddles with the learned potential PET-MAD (71 atoms): 1,146 s on 16 vCPUs (AMD EPYC).", "rev-vdW-DF2 search for a saddle and its ends in our DFT code, with the learned potential PET-MAD choosing the steps, 2 runs (71 atoms): 293 to 417 s each on 16 vCPUs (AMD EPYC).", "rev-vdW-DF2 relaxation of a slab in our DFT code (64 atoms): 29 s on 16 vCPUs (AMD EPYC).", "rev-vdW-DF2 single point on a slab in our DFT code, with a search for lower electronic states, 3 runs (64 to 71 atoms): 16 to 310 s each on 16 vCPUs (AMD EPYC).", "r²SCAN+rVV10 single point on a slab in our DFT code, with a search for lower electronic states, 2 runs (64 to 71 atoms): 130 to 164 s each on 16 vCPUs (AMD EPYC).", "optB88-vdW single point on a slab in our DFT code, with a search for lower electronic states, 2 runs (64 to 71 atoms): 32 to 61 s each on 16 vCPUs (AMD EPYC).", "RPBE single point on a slab in our DFT code, with a search for lower electronic states, 2 runs (64 to 71 atoms): 24 to 51 s each on 16 vCPUs (AMD EPYC).", "searches for saddles and their ends with a learned potential, and not DFT (71 atoms): 10 s on one shared H100.", "rev-vdW-DF2 force constants of an adsorbate by finite differences in our DFT code, 2 runs (71 atoms): 333 to 360 s each on 16 vCPUs (AMD EPYC)."]}